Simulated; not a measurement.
{"formula": "CsSmZnTe3", "space_group": "Cmcm", "property": "surface energy and band edges", "of": {"face": "(0 1 0)", "termination": "Cs, with 2 Te at 2.20 Å beneath it as cut"}, "method": {"name": "r²SCAN+rVV10 on a slab, with HSE06 for the band edges that are marked so", "program": "our DFT code", "known_error": "In our tests on ten faces, ionisation energies were on average 0.4 eV off in HSE06 and 0.8 in r²SCAN, and up to 1.1 and 1.7 too low (MgO), and seven faces' affinities 0.3 and 0.4 eV off on average, and up to 0.9 and 1.2; the surface energy is untested."}, "notes": ["The cut isn't flat, but goes round some atoms.", "The cut breaks 15.3 Cs–Te (3.80 to 4.16 Å) bonds per nm², for the two new faces together.", "The band edges leave out the 4f levels of Sm, which may really lie in the gap and set the ionisation energy or the affinity.", "The slab is bare and stoichiometric. A learned potential (PET-OMat) chose its cut and starting positions, from which r²SCAN+rVV10 relaxed it, with its middle held. A reconstruction may have been missed.", "The remaining notes are on the crystal's structure and ground state.", "Sm is calculated as trivalent, with its 4f electrons held in the core, so their moment and levels are left out. Its PAW file is pslibrary's, regenerated with an added f projector that was set by agreement with VASP.", "Sm's empty 4f level may really lie below the conduction band, and narrow the gap.", "The gap in r²SCAN+rVV10 is typically 20 to 30% too narrow, by our tests.", "With spin–orbit coupling a gap in r²SCAN+rVV10 is usually too narrow, so it needn't be nearer the real one than the gap without.", "The ground state's values with spin–orbit coupling are our DFT code's without it, plus the changes that VASP finds in r²SCAN, since our DFT code can't add it with our PAW files that hold 4f electrons in the core."], "caution": "The crystal's structure or ground state is in some doubt; see the notes after the results.", "values": {"surface_energy_J_per_m2": 0.3, "ionisation_energy_eV": 2.95, "electron_affinity_eV": 1.31, "ionisation_energy_hse06_eV": 3.18, "electron_affinity_hse06_eV": 1.16, "gap_at_face_eV": 1.64, "tensile_surface_stress_averaged_over_directions_N_per_m": -0.1, "outer_atoms_move_out_from_slab_middle_A": {"Cs": -0.36}}, "structure": {"cell": {"a": 4.433, "b": 16.716, "c": 11.788}, "sites": [["Cs", "4c", 0, 0.2567, 0.25], ["Sm", "4a", 0, 0, 0], ["Zn", "4c", 0, 0.5404, 0.25], ["Te", "4c", 0, 0.9417, 0.25], ["Te", "8f", 0, 0.3749, 0.5609]], "relaxed_in": "r²SCAN+rVV10", "starting_structure": "a measured one from the Crystallography Open Database", "slab": {"atoms": 36, "thickness_A": 25.1, "surface_cell": {"a": 4.43, "b": 11.79, "gamma": 90.0}}}, "ground_state": {"method": "r²SCAN+rVV10", "program": "our DFT code", "energy_above_hull_meV_per_atom": 0, "magnetic_order_without_4f_moments": "none"}, "notes_on_the_results": {"notes": ["The values leave out spin–orbit coupling, which takes the crystal's gap from 1.64 to 1.42 eV, and can move both band edges.", "Another cut of this face gives 0.41 J/m².", "The remaining notes are on the crystal's structure and ground state.", "The ground state's band edges weren't searched for again with spin–orbit coupling, so its gap with that may be too wide."]}, "run_times": {"this_property": ["The learned potential PET-OMat, first guess at the structure, which DFT may not use (12 atoms): 10 s on 4 vCPUs (AMD EPYC).", "The learned potential PET-OMat, screening and relaxations of candidate slabs, 3 runs (at most 128 atoms): from 44 s (1 face) to 4.7 min (14 faces) on 16 vCPUs (AMD EPYC), summing to 6.6 min.", "Our DFT code, r²SCAN+rVV10 relaxation in a fixed cell, 8 runs (cell with vacuum): from 21 s (36 atoms, 8 k-points, 2 steps) to 63 s (60 atoms, 4 k-points, 4 steps) on 16 vCPUs, summing to 4.7 min.", "Our DFT code, r²SCAN+rVV10 single point, 7 runs: from 13 s (12 atoms, 25 k-points) to 61 s (24 atoms, 10 k-points, cell with vacuum) on 4 vCPUs (AMD EPYC), summing to 4.2 min.", "Our DFT code, r²SCAN+rVV10 single point, 8 runs: from 17 s (36 atoms, 3 k-points, cell with vacuum) to 47 s (48 atoms, 10 k-points, cell with vacuum) on 16 vCPUs, summing to 3.9 min.", "Our DFT code, r²SCAN+rVV10 single point with band energies, 4 runs (cell with vacuum): from 46 s (36 atoms, 10 k-points, bands at 21 k-points) to 2.6 min (48 atoms, 10 k-points, bands at 21 k-points) on 16 vCPUs, summing to 6.3 min.", "Our DFT code, r²SCAN+rVV10 single point with band energies, 2 runs (12 atoms, bands at 1 k-point): 11 s (20 k-points) and 12 s (24 k-points) on 4 vCPUs (AMD EPYC).", "Our DFT code, HSE06 single point with band energies (12 atoms, 24 k-points, bands at 1 k-point): 2.6 min on 16 vCPUs (AMD EPYC).", "Our DFT code, HSE06 single point, 3 runs (24 atoms, cell with vacuum): from 9.8 min (3 k-points) to 19 min (6 k-points) on 16 vCPUs (AMD EPYC), summing to 40 min.", "Our DFT code, HSE06 single point (36 atoms, 3 k-points, cell with vacuum): 19 min on 32 vCPUs (Intel Xeon).", "Together these used 27 vCPU-hours.", "These runs were for 4 cuts of its faces together."]}}